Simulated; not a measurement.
{"material": "amorphous Ni₈₄P₁₆", "nominal_atomic_percent": {"Ni": 84, "P": 16}, "how_its_cells_were_made": "The learned potential PET-MAD-S 1.6 cooled 6 melts of about 100 atoms (starting temperature 1500 to 1700 K) at 17 to 18 K/ps, with its pressure corrected to DFT's, to 45% of their starting temperature, and then to 300 K in a few ps. VASP, in r²SCAN at one k-point, with collinear spin from a ferromagnetic start, then relaxed each glass's atoms and volume at 0 K. So fast a quench leaves more disorder than a real glass has, and the composition may really crystallise or unmix.", "cell": "Number 4 of 6. One cell's values scatter about the glass's.", "atoms_in_the_cell": {"Ni": 84, "P": 16}, "structure": {"method": "A learned potential's quench, relaxed in r²SCAN by VASP.", "cubic_cell_side_angstrom": 10.248, "positions_angstrom": {"Ni": [[7.62, 3.86, 9.61], [2.13, 2.29, 3.04], [6.25, 4.48, 1.18], [4.24, 7.26, 8.47], [7.02, 5.87, 2.86], [0.93, 7.76, 0.7], [3.72, 2.63, 4.78], [0.58, 8.81, 6.08], [5.61, 3.54, 5.86], [10.13, 10.04, 0.89], [2.95, 1.1, 8.23], [0.11, 5.98, 2.06], [5.9, 2.35, 0.23], [4.49, 9.96, 4.86], [6.85, 2.46, 2.46], [1.2, 3.85, 1.3], [3.41, 3.44, 7.17], [6.3, 0.36, 1.37], [10.19, 1.94, 2.01], [6.37, 5.83, 5.23], [9.52, 7.76, 9.33], [0.37, 8.37, 2.98], [7.4, 4.42, 7.12], [7.55, 2.15, 6.39], [8.4, 10.18, 2.69], [1.11, 2.45, 7.1], [9.71, 0.85, 5.99], [2.48, 7.22, 2.38], [4.3, 7.46, 5.75], [1.57, 9.62, 9.42], [5.77, 3.01, 8.16], [3.93, 0.56, 0.37], [7.97, 9.75, 10.16], [2.63, 4.76, 3.08], [4.74, 6.64, 3.33], [0.28, 5.38, 9.93], [9.4, 3.39, 8.16], [3.63, 3.14, 1.24], [0.62, 6.43, 4.44], [5.55, 8.93, 10.19], [5.44, 9.22, 6.99], [2.86, 9.12, 7.0], [8.78, 5.77, 8.32], [2.02, 3.53, 9.24], [2.56, 5.79, 0.42], [8.32, 5.83, 0.54], [0.07, 1.43, 9.26], [8.46, 7.51, 3.85], [6.62, 8.19, 2.22], [4.97, 5.29, 7.31], [6.05, 1.75, 4.5], [5.64, 0.63, 8.78], [8.92, 8.02, 1.44], [7.27, 8.28, 8.35], [0.66, 0.41, 3.71], [1.64, 7.19, 8.76], [4.54, 1.44, 2.68], [7.86, 1.61, 8.73], [9.49, 3.57, 5.82], [1.74, 4.24, 5.42], [8.4, 8.23, 6.25], [0.28, 3.93, 3.51], [2.38, 8.66, 4.49], [8.29, 1.71, 0.76], [3.96, 5.01, 5.21], [5.2, 3.96, 3.38], [2.05, 9.66, 1.74], [4.34, 9.06, 2.4], [2.27, 0.82, 5.6], [6.5, 6.02, 9.04], [4.77, 1.39, 6.56], [7.49, 0.01, 5.15], [5.16, 6.78, 0.8], [8.81, 1.97, 4.0], [8.9, 5.86, 5.87], [2.08, 6.73, 6.46], [1.79, 1.56, 0.6], [0.8, 4.99, 7.52], [4.49, 4.65, 9.64], [6.26, 8.19, 4.62], [8.63, 3.94, 1.98], [3.24, 8.21, 0.27], [7.49, 3.87, 4.4], [9.32, 9.77, 8.11]], "P": [[2.88, 5.42, 8.26], [9.37, 9.35, 4.53], [4.01, 2.5, 9.42], [4.26, 5.14, 1.72], [7.22, 7.59, 0.17], [1.04, 0.27, 7.48], [2.77, 6.54, 4.4], [0.75, 2.33, 4.87], [6.16, 10.04, 3.4], [6.15, 7.09, 6.95], [8.95, 5.39, 3.73], [2.92, 0.28, 3.48], [3.93, 9.42, 8.82], [9.71, 3.32, 0.08], [10.18, 7.09, 7.25], [7.33, 0.09, 7.34]]}}, "density": {"method": "The volume that VASP's r²SCAN gave after the learned potential's quench.", "known_error": "Against 31 measured amorphous metals it was 3% high on average, and its root-mean-square error in a change was 9%.", "g_per_cm3": 8.37}}